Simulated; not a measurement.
{"formula": "Sr5Pu5O18", "space_group": "P-1", "property": "orbital make-up of the electronic states", "method": {"name": "r²SCAN+U (U = 1 eV on Pu), with Löwdin's projections of the states", "program": "dft", "known_error": "We haven't tested it with a U on an f shell, and without a U another choice of orbitals often changes a share by 10 to 60% of itself, and typically moves a centre by 0.1 eV, or by 0.3 for an early metal's d and 0.7 for a metal's p."}, "notes": ["The DFT code projects the states on free atoms' orbitals, made orthogonal by Löwdin's method, and our own script averages over energy, so counts and shares are approximate.", "A shell's centre is the mean energy of the middle 80% of its filled states, over all its element's atoms, and its marks are the means around their 10% and 90% points. Its count includes its share of the bonds, so a formally empty shell has one too.", "What a shell has below the lowest energy that is counted, as in the 2s bands of N, O and F, is left out, so its count can be short.", "Energies are from the valence-band top, and states are counted down to −12 eV. A shell may have gaps between its marks, so its centre is a mean and needn't be a level. Weight in a distant band can pull a mark far out, and the centre too.", "The U lowers the filled states of the shell that it acts on and raises the empty ones, so these figures depend on its size.", "In reality the 5f states of Pu are much changed by spin–orbit coupling and by correlation, which are left out, so their figures are only a rough guide.", "The shares of the highest filled and the lowest empty state are means over any states that are degenerate with them. Those within 0.3 eV can differ, since a flatter band nearby can outweigh that state.", "The rest of the states lies in shells that aren't named, such as most elements' outer s, or in no orbital, as between the atoms. Most metals' empty p shells aren't projected on, so their neighbours' counts and shares take in part of that weight.", "The empty d shell of Sr is projected on for the shares, and not for the counts.", "The d shells of Sr and Pu are wide enough to take in part of the neighbours' states, so their weight in the filled states can be too high.", "The remaining notes are on the crystal's structure and ground state.", "r²SCAN+U can choose the wrong magnetic order, or give one to a crystal that really has none."], "caution": "The crystal's structure or ground state is in some doubt; see the notes after the results.", "values": {"filled_shells": {"Pu 6d": {"electrons_per_atom": 1.5, "centre_eV": -3.39, "lower_mark_eV": -4.2, "upper_mark_eV": -2.1}, "Pu 5f": {"electrons_per_atom": 4.7, "centre_eV": -1.55, "lower_mark_eV": -3.1, "upper_mark_eV": -0.2}, "O 2p": {"electrons_per_atom": 4.7, "centre_eV": -2.5, "lower_mark_eV": -3.9, "upper_mark_eV": -0.9}}, "shares_within_0.3_eV_of_the_valence_band_top_percent": {"Pu 5f": 52, "O 2p": 42, "Sr 4d": 1, "Pu 6d": 1, "the rest": 3}, "shares_within_0.3_eV_of_the_conduction_band_bottom_percent": {"Pu 5f": 80, "O 2p": 16, "Sr 4d": 1, "Pu 6d": 1, "the rest": 2}, "shares_of_the_highest_filled_state_percent": {"Pu 5f": 49, "O 2p": 46, "Sr 4d": 1, "Pu 6d": 1, "the rest": 3}, "shares_of_the_lowest_empty_state_percent": {"Pu 5f": 80, "O 2p": 16, "Sr 4d": 1, "Pu 6d": 1, "the rest": 2}}, "structure": {"cell": {"a": 6.966, "b": 7.618, "c": 8.625, "alpha": 99.83, "beta": 97.49, "gamma": 107.42}, "sites": [["Sr", "1a", 0, 0, 0], ["Sr", "2i", 0.199, 0.3969, 0.4207], ["Sr", "2i", 0.4032, 0.8059, 0.8061], ["Pu", "1c", 0, 0.5, 0], ["Pu", "2i", 0.2125, 0.9228, 0.4159], ["Pu", "2i", 0.3803, 0.3023, 0.8065], ["O", "2i", 0.0123, 0.7299, 0.167], ["O", "2i", 0.0177, 0.6688, 0.8497], ["O", "2i", 0.1365, 0.1514, 0.5871], ["O", "2i", 0.1748, 0.7169, 0.5335], ["O", "2i", 0.247, 0.109, 0.282], ["O", "2i", 0.3339, 0.103, 0.9317], ["O", "2i", 0.3334, 0.5589, 0.0027], ["O", "2i", 0.4564, 0.4986, 0.6828], ["O", "2i", 0.5043, 0.897, 0.3489]], "relaxed_in": "r²SCAN+U (U = 1 eV on Pu)", "starting_structure": "a guess, made by putting other elements into another crystal's structure, and relaxing or resizing it with learned potentials"}, "ground_state": {"method": "r²SCAN+U", "program": "dft", "energy_above_hull_meV_per_atom": 0, "magnetic_order": "antiferromagnetic"}, "notes_on_the_results": {"notes": ["The remaining notes are on the crystal's structure and ground state.", "The ground state's moments on plutonium are the spins alone, without the orbital moments that spin–orbit coupling brings. The real moments on plutonium, and their order, may be quite different, or they may vanish.", "The electrons with a U may settle in several states, and this is the lowest that a search found in this cell."]}, "run_times": {"this_property": ["r²SCAN+U single point with density of states, 2 runs (56 atoms, 36 k-points, 280-point k-mesh for the density of states, spin-polarised): 8.9 to 21 min each on 16 vCPUs.", "Of these, the runs added for the analysis of the shells (methods run: r²SCAN+U) used 5.6 vCPU-hours.", "Of these, the runs added for the analysis of the band edges (methods run: r²SCAN+U) used 2.4 vCPU-hours.", "A calculation may also rest on runs that weren't added for it."]}}